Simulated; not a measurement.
{"formula": "SrYGa2", "space_group": "P4/mmm", "property": "Bader charges", "method": {"name": "r²SCAN, with Bader's analysis of the density", "program": "our DFT code", "known_error": "In our tests on over 100 crystals, our DFT code's and VASP's mean charges of an element differed by 0.01 e in the median, and by about 0.3 e at most, in perchlorates, where our DFT code's match a calculation with all the electrons."}, "notes": ["A Bader charge is not an oxidation state: in a salt it's usually smaller, and in an alloy it also counts how the atoms share the space.", "Our own script averages the atoms' charges, and gives any maximum of the density on a bond between two like atoms of a non-metal or metalloid to those atoms.", "Electrons between the atoms, as in an electride, count as an atom's unless the density has a maximum there."], "structure": {"cell": {"a": 3.764, "c": 7.273}, "sites": [["Sr", "1a", 0, 0, 0], ["Y", "1b", 0, 0, 0.5], ["Ga", "2h", 0.5, 0.5, 0.291]], "relaxed_in": "r²SCAN", "starting_structure": "a calculated one from the Alexandria database"}, "values": {"mean_charges_e": {"Sr": 1.27, "Y": 1.49, "Ga": -1.38}, "mean_basin_volumes_Å3": {"Sr": 21.0, "Y": 17.5, "Ga": 32.3}}, "ground_state": {"method": "r²SCAN", "program": "our DFT code", "energy_above_hull_meV_per_atom": 101, "magnetic_order": "none"}, "run_times": {"this_property": ["Our DFT code, r²SCAN single point with Bader charges (4 atoms, 1,944 k-points): 13 s on 4 vCPUs (Intel Xeon)."]}}